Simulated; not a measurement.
{"material": "amorphous Zr₀.₈Y₀.₂O₁.₉ on Ge", "family": "amorphous insulators on silicon, germanium and other cubic channels", "design": {"channel": "Ge", "host": "Zr", "guest": "Y", "share": 0.2, "nitrogen": 0}, "what": "one periodic stack of amorphous Zr₀.₈Y₀.₂O₁.₉ and Ge(001), with two interfaces", "formula": "Y8Zr32Ge88O92", "method": "A stack is periodic, with two abrupt interfaces on Ge(001), and has no native oxide, interlayer, hydrogen or fixed charge. The insulator has just enough extra anions to take the electrons of the faces' cut bonds. The insulator was melted and quenched between the faces by the learned potential PET-MAD, with every mass set to 25 u, under restraints that keep the channel whole, its back bonds free of anions, the anions apart and the film unpolarised. Then r²SCAN relaxed it for up to about eight steps at one k-point, with the channel's inner planes held, and lined up the two sides by the potentials at their atoms. The insulator's edges are medians over 6 cells of the glass alone, which PET-MAD quenched and r²SCAN relaxed. They are from PBE0 with 1/ε∞ of exact exchange, in one snapshot of PET-MAD's zero-point and 300 K vibrations. The channel's edges are HSE06's at r²SCAN's lattice, with the valence edge raised as spin–orbit coupling raises r²SCAN's. The code is our DFT code, but for the channel's lattice and spin–orbit shift and the glass's ε∞, which are VASP's.", "check_against_measurements": {"summary": "This method failed its check, against internal photoemission from one group on 12 channels and photoemission from seven groups on silicon. Between channels, a change in the insulator's conduction edge over the channel's valence edge was 0.68 eV off (root mean square), where 0.5 was allowed and predicting no change gives 0.70. A change of insulator was 0.69 eV off for electrons, against 0.64, and 0.87 for holes, against 0.92. Without silica, both were about twice as far off as predicting no change. Against internal photoemission, the conduction edges of insulators other than silica lay 0.5 eV too low on silicon, on average, and 0.5 eV too high on germanium. Barriers for holes were 0.7 eV too high on average, and Al₂O₃'s and HfO₂'s on silicon 0.9 to 2.3 eV too high. Nine of the alloy channels weren't compared, SiGe among them. The channel's gap, which the barrier for electrons subtracts, is unchecked, as are the density, the permittivity and the bonds.", "properties": {}}, "caveats": ["The potential feels no long-range field, and it sets where the ions near the interface end up, and so the interface's dipole. Melting eight pairs again in r²SCAN moved their mean barriers by up to 0.7 eV, and the standard errors leave that out.", "A stack has a gap if r²SCAN gives it over 0.3 eV at its one k-point. The others are averaged in, and the mean is unsound if they are the majority.", "By our own rule, a cell is partly crystallised if its cations' strongest Bragg peak is over half a perfect crystal's. Glassy ones have 0.15 to 0.4 of it, and some lie between.", "The hybrid's gaps of these glasses can miss those of real films by about 2 eV either way. Silica's is 9.9 eV against a measured 8.9 (Afanas'ev and Stesmans, 2000)."], "this_stack": {"electron_barrier_ev": 1.624, "hole_barrier_ev": 3.35, "r2scan_gap_at_one_k_point_ev": 0.723}, "mean_of_all_stacks": {"electron_barrier_ev": 2.213, "hole_barrier_ev": 2.762, "percent_with_a_gap": 100.0}, "partly_crystallised": false, "strongest_bragg_peak_of_the_cations": 0.212, "mean_atom_of_the_channel_faces": {"bonds_to_insulator_anions": 2.25, "bonds_to_insulator_cations": 0.0, "bonds_along_the_face": 0.0, "share_with_under_four_bonds": 0.0}, "largest_force_left_ev_angstrom": 0.046, "quench_ps": 14.1, "structure_from_learned_potential": {"lattice_angstrom": [[11.361, 0.0, 0.0], [0.0, 11.361, 0.0], [0.0, 0.0, 30.23]], "sites_fractional": [["Ge", 0.0116, 0.0302, 0.4646], ["Ge", 0.2308, 0.234, 0.4664], ["Ge", 0.9591, 0.4883, 0.4741], ["Ge", 0.2716, 0.7709, 0.4766], ["Ge", 0.4999, 0.9668, 0.48], ["Ge", 0.7743, 0.2558, 0.4708], ["Ge", 0.5242, 0.5304, 0.4696], ["Ge", 0.7368, 0.7335, 0.4699], ["Ge", 0.1191, 0.3865, 0.4265], ["Ge", 0.3832, 0.113, 0.4292], ["Ge", 0.1288, 0.8754, 0.4272], ["Ge", 0.3749, 0.6328, 0.4246], ["Ge", 0.6266, 0.3721, 0.4274], ["Ge", 0.8751, 0.1332, 0.4168], ["Ge", 0.6257, 0.8743, 0.4238], ["Ge", 0.8679, 0.6237, 0.4215], ["Ge", 0.0056, 0.2587, 0.375], ["Ge", 0.2531, 0.9992, 0.3782], ["Ge", 0.002, 0.7507, 0.3786], ["Ge", 0.2507, 0.5034, 0.3784], ["Ge", 0.4989, 0.2473, 0.3799], ["Ge", 0.7489, 0.9987, 0.3761], ["Ge", 0.5008, 0.7521, 0.3761], ["Ge", 0.7456, 0.495, 0.3761], ["Ge", 0.125, 0.125, 0.3288], ["Ge", 0.375, 0.375, 0.3288], ["Ge", 0.125, 0.625, 0.3288], ["Ge", 0.375, 0.875, 0.3288], ["Ge", 0.625, 0.125, 0.3288], ["Ge", 0.875, 0.375, 0.3288], ["Ge", 0.625, 0.625, 0.3288], ["Ge", 0.875, 0.875, 0.3288], ["Ge", 0.0, 0.0, 0.2819], ["Ge", 0.25, 0.25, 0.2819], ["Ge", 0.0, 0.5, 0.2819], ["Ge", 0.25, 0.75, 0.2819], ["Ge", 0.5, 0.0, 0.2819], ["Ge", 0.75, 0.25, 0.2819], ["Ge", 0.5, 0.5, 0.2819], ["Ge", 0.75, 0.75, 0.2819], ["Ge", 0.125, 0.375, 0.2349], ["Ge", 0.375, 0.125, 0.2349], ["Ge", 0.125, 0.875, 0.2349], ["Ge", 0.375, 0.625, 0.2349], ["Ge", 0.625, 0.375, 0.2349], ["Ge", 0.875, 0.125, 0.2349], ["Ge", 0.625, 0.875, 0.2349], ["Ge", 0.875, 0.625, 0.2349], ["Ge", 0.0, 0.25, 0.1879], ["Ge", 0.25, 0.0, 0.1879], ["Ge", 0.0, 0.75, 0.1879], ["Ge", 0.25, 0.5, 0.1879], ["Ge", 0.5, 0.25, 0.1879], ["Ge", 0.75, 0.0, 0.1879], ["Ge", 0.5, 0.75, 0.1879], ["Ge", 0.75, 0.5, 0.1879], ["Ge", 0.125, 0.125, 0.1409], ["Ge", 0.375, 0.375, 0.1409], ["Ge", 0.125, 0.625, 0.1409], ["Ge", 0.375, 0.875, 0.1409], ["Ge", 0.625, 0.125, 0.1409], ["Ge", 0.875, 0.375, 0.1409], ["Ge", 0.625, 0.625, 0.1409], ["Ge", 0.875, 0.875, 0.1409], ["Ge", 0.0052, 0.989, 0.0927], ["Ge", 0.2532, 0.2508, 0.0919], ["Ge", 0.9939, 0.5041, 0.0919], ["Ge", 0.2473, 0.7493, 0.0903], ["Ge", 0.5002, 0.0027, 0.0906], ["Ge", 0.743, 0.256, 0.0944], ["Ge", 0.4963, 0.4999, 0.0926], ["Ge", 0.7529, 0.75, 0.0916], ["Ge", 0.1375, 0.3929, 0.0472], ["Ge", 0.3831, 0.1368, 0.0402], ["Ge", 0.1137, 0.8558, 0.038], ["Ge", 0.3762, 0.6257, 0.0434], ["Ge", 0.6044, 0.3631, 0.0436], ["Ge", 0.8749, 0.1262, 0.0555], ["Ge", 0.6425, 0.8893, 0.0448], ["Ge", 0.8489, 0.6041, 0.041], ["Ge", 0.0176, 0.2395, 0.0145], ["Ge", 0.2327, 0.0138, 0.9987], ["Ge", 0.9938, 0.6926, 0.9874], ["Ge", 0.2499, 0.5089, 0.9868], ["Ge", 0.4544, 0.3011, 0.9781], ["Ge", 0.7742, 0.0299, 0.9923], ["Ge", 0.5149, 0.7564, 0.0008], ["Ge", 0.6697, 0.5097, 0.9862], ["Y", 0.1559, 0.6142, 0.8914], ["O", 0.6742, 0.1151, 0.61], ["Zr", 0.1442, 0.5752, 0.7829], ["O", 0.5328, 0.4388, 0.9559], ["Zr", 0.3508, 0.4078, 0.5576], ["O", 0.4279, 0.8365, 0.9626], ["O", 0.2449, 0.4575, 0.7414], ["O", 0.4485, 0.2927, 0.5891], ["O", 0.9993, 0.9545, 0.885], ["O", 0.1129, 0.1416, 0.4893], ["O", 0.052, 0.9128, 0.7117], ["Zr", 0.7793, 0.1333, 0.6669], ["O", 0.085, 0.4195, 0.6493], ["Zr", 0.7423, 0.7854, 0.6688], ["O", 0.4308, 0.4291, 0.8698], ["O", 0.9297, 0.8535, 0.588], ["O", 0.0476, 0.6906, 0.8264], ["O", 0.344, 0.319, 0.6787], ["Zr", 0.0701, 0.0978, 0.5615], ["O", 0.6082, 0.0804, 0.6985], ["O", 0.1149, 0.1257, 0.9904], ["Zr", 0.0452, 0.232, 0.6556], ["O", 0.776, 0.2377, 0.7269], ["O", 0.6339, 0.6277, 0.4908], ["Zr", 0.4223, 0.0459, 0.8106], ["O", 0.9507, 0.1019, 0.6902], ["Y", 0.1174, 0.8849, 0.8324], ["O", 0.4744, 0.0057, 0.879], ["O", 0.7381, 0.9963, 0.8699], ["O", 0.4635, 0.8869, 0.7695], ["O", 0.4012, 0.1153, 0.7431], ["O", 0.6373, 0.5474, 0.8724], ["O", 0.3091, 0.8975, 0.6901], ["O", 0.1765, 0.413, 0.8713], ["O", 0.7704, 0.4674, 0.9425], ["O", 0.7104, 0.3131, 0.8013], ["O", 0.6596, 0.6004, 0.6652], ["O", 0.141, 0.8338, 0.6333], ["O", 0.3616, 0.5479, 0.6112], ["Y", 0.7659, 0.0112, 0.5528], ["O", 0.1878, 0.4893, 0.5642], ["O", 0.51, 0.6204, 0.7888], ["O", 0.9108, 0.733, 0.6621], ["O", 0.6863, 0.2257, 0.8824], ["Zr", 0.6133, 0.0804, 0.9107], ["O", 0.7063, 0.7452, 0.6034], ["O", 0.318, 0.9028, 0.8348], ["O", 0.9213, 0.7193, 0.9344], ["O", 0.9486, 0.222, 0.7936], ["Zr", 0.3863, 0.7391, 0.809], ["O", 0.2442, 0.7417, 0.7641], ["O", 0.718, 0.1645, 0.9638], ["O", 0.5584, 0.8186, 0.6775], ["Zr", 0.5994, 0.225, 0.7438], ["O", 0.1498, 0.196, 0.8857], ["O", 0.8188, 0.549, 0.8091], ["O", 0.1065, 0.5871, 0.9664], ["O", 0.9194, 0.1876, 0.8816], ["Zr", 0.3498, 0.8785, 0.9054], ["O", 0.8128, 0.7507, 0.8585], ["O", 0.6064, 0.2933, 0.6716], ["O", 0.3071, 0.36, 0.9616], ["O", 0.2307, 0.0011, 0.9386], ["Zr", 0.2775, 0.9508, 0.6176], ["Zr", 0.3104, 0.497, 0.6784], ["Y", 0.75, 0.4261, 0.6668], ["Y", 0.8821, 0.7424, 0.7865], ["O", 0.8718, 0.5177, 0.6171], ["O", 0.8026, 0.9489, 0.6653], ["O", 0.9092, 0.4178, 0.8791], ["Zr", 0.984, 0.9383, 0.645], ["O", 0.1671, 0.0374, 0.7878], ["O", 0.2867, 0.2941, 0.5149], ["Zr", 0.806, 0.5768, 0.8754], ["O", 0.8088, 0.7787, 0.5184], ["O", 0.7451, 0.1694, 0.5157], ["O", 0.2707, 0.6077, 0.8292], ["O", 0.0451, 0.6311, 0.6021], ["O", 0.0365, 0.6596, 0.7357], ["O", 0.6729, 0.4667, 0.7411], ["O", 0.8811, 0.3594, 0.4915], ["O", 0.9376, 0.9429, 0.7912], ["Zr", 0.4785, 0.5696, 0.9086], ["Zr", 0.5227, 0.1846, 0.6302], ["O", 0.1971, 0.7961, 0.8939], ["O", 0.9609, 0.254, 0.9589], ["Zr", 0.2173, 0.6693, 0.5898], ["Y", 0.5095, 0.6851, 0.6248], ["Zr", 0.035, 0.3145, 0.8501], ["O", 0.4161, 0.0472, 0.6427], ["O", 0.9566, 0.5511, 0.5287], ["Zr", 0.0014, 0.5783, 0.6719], ["O", 0.2171, 0.0038, 0.5594], ["O", 0.1281, 0.0719, 0.6329], ["Zr", 0.5984, 0.6193, 0.7296], ["O", 0.8988, 0.4686, 0.7111], ["O", 0.6929, 0.9414, 0.9476], ["Zr", 0.8418, 0.8834, 0.9058], ["O", 0.135, 0.2172, 0.7182], ["O", 0.1875, 0.6293, 0.6703], ["O", 0.4415, 0.7291, 0.8759], ["O", 0.7354, 0.7357, 0.7366], ["Zr", 0.0279, 0.0689, 0.7545], ["O", 0.4407, 0.6013, 0.6935], ["O", 0.3142, 0.5776, 0.9355], ["O", 0.5847, 0.9772, 0.527], ["Zr", 0.8119, 0.2939, 0.9231], ["Zr", 0.8696, 0.6985, 0.5767], ["Zr", 0.3005, 0.2699, 0.7382], ["O", 0.9069, 0.9939, 0.9598], ["Zr", 0.4704, 0.9576, 0.7072], ["Zr", 0.0219, 0.4464, 0.5816], ["O", 0.8728, 0.2799, 0.6455], ["Zr", 0.1755, 0.7925, 0.7051], ["O", 0.0281, 0.4357, 0.7963], ["O", 0.216, 0.7151, 0.5266], ["O", 0.3862, 0.865, 0.4945], ["Zr", 0.0462, 0.0947, 0.9246], ["O", 0.9519, 0.011, 0.5182], ["O", 0.5966, 0.6493, 0.9636], ["Y", 0.7835, 0.1357, 0.8245], ["O", 0.3558, 0.7898, 0.6031], ["O", 0.3513, 0.2009, 0.8326], ["O", 0.5935, 0.1049, 0.7961], ["O", 0.4595, 0.2102, 0.9288], ["Y", 0.5641, 0.4394, 0.8144], ["O", 0.0669, 0.2684, 0.5833], ["O", 0.9213, 0.0741, 0.6026], ["O", 0.4677, 0.3361, 0.763], ["Zr", 0.8529, 0.3943, 0.7699], ["O", 0.4585, 0.4972, 0.5208], ["Zr", 0.3149, 0.2954, 0.8866]]}, "structure_after_r2scan": {"lattice_angstrom": [[11.361, 0.0, 0.0], [0.0, 11.361, 0.0], [0.0, 0.0, 30.23]], "sites_fractional": [["Ge", 0.0101, 0.0335, 0.4653], ["Ge", 0.232, 0.2344, 0.4672], ["Ge", 0.9632, 0.488, 0.4731], ["Ge", 0.2741, 0.7749, 0.4765], ["Ge", 0.5011, 0.9691, 0.4782], ["Ge", 0.7727, 0.2614, 0.4696], ["Ge", 0.5236, 0.5323, 0.4674], ["Ge", 0.738, 0.7303, 0.4686], ["Ge", 0.1228, 0.3858, 0.4269], ["Ge", 0.3829, 0.1156, 0.4295], ["Ge", 0.128, 0.8781, 0.4285], ["Ge", 0.3742, 0.6354, 0.4243], ["Ge", 0.6251, 0.3744, 0.4267], ["Ge", 0.8736, 0.1342, 0.4173], ["Ge", 0.6278, 0.8745, 0.4238], ["Ge", 0.8708, 0.6233, 0.421], ["Ge", 0.0059, 0.2588, 0.375], ["Ge", 0.2531, 0.9999, 0.3782], ["Ge", 0.0035, 0.7519, 0.378], ["Ge", 0.2515, 0.5037, 0.3776], ["Ge", 0.4988, 0.2478, 0.3788], ["Ge", 0.7497, 0.999, 0.3754], ["Ge", 0.5018, 0.7531, 0.3756], ["Ge", 0.7467, 0.4955, 0.3756], ["Ge", 0.125, 0.125, 0.3288], ["Ge", 0.375, 0.375, 0.3288], ["Ge", 0.125, 0.625, 0.3288], ["Ge", 0.375, 0.875, 0.3288], ["Ge", 0.625, 0.125, 0.3288], ["Ge", 0.875, 0.375, 0.3288], ["Ge", 0.625, 0.625, 0.3288], ["Ge", 0.875, 0.875, 0.3288], ["Ge", 0.0, 0.0, 0.2819], ["Ge", 0.25, 0.25, 0.2819], ["Ge", 0.0, 0.5, 0.2819], ["Ge", 0.25, 0.75, 0.2819], ["Ge", 0.5, 0.0, 0.2819], ["Ge", 0.75, 0.25, 0.2819], ["Ge", 0.5, 0.5, 0.2819], ["Ge", 0.75, 0.75, 0.2819], ["Ge", 0.125, 0.375, 0.2349], ["Ge", 0.375, 0.125, 0.2349], ["Ge", 0.125, 0.875, 0.2349], ["Ge", 0.375, 0.625, 0.2349], ["Ge", 0.625, 0.375, 0.2349], ["Ge", 0.875, 0.125, 0.2349], ["Ge", 0.625, 0.875, 0.2349], ["Ge", 0.875, 0.625, 0.2349], ["Ge", 0.0, 0.25, 0.1879], ["Ge", 0.25, 0.0, 0.1879], ["Ge", 0.0, 0.75, 0.1879], ["Ge", 0.25, 0.5, 0.1879], ["Ge", 0.5, 0.25, 0.1879], ["Ge", 0.75, 0.0, 0.1879], ["Ge", 0.5, 0.75, 0.1879], ["Ge", 0.75, 0.5, 0.1879], ["Ge", 0.125, 0.125, 0.1409], ["Ge", 0.375, 0.375, 0.1409], ["Ge", 0.125, 0.625, 0.1409], ["Ge", 0.375, 0.875, 0.1409], ["Ge", 0.625, 0.125, 0.1409], ["Ge", 0.875, 0.375, 0.1409], ["Ge", 0.625, 0.625, 0.1409], ["Ge", 0.875, 0.875, 0.1409], ["Ge", 0.0057, 0.9878, 0.0932], ["Ge", 0.2538, 0.2499, 0.0922], ["Ge", 0.9935, 0.5038, 0.0921], ["Ge", 0.2465, 0.7492, 0.0908], ["Ge", 0.501, 0.0035, 0.0909], ["Ge", 0.7449, 0.2536, 0.095], ["Ge", 0.4967, 0.4999, 0.0934], ["Ge", 0.7533, 0.7508, 0.0921], ["Ge", 0.1371, 0.3924, 0.0471], ["Ge", 0.3818, 0.1345, 0.0396], ["Ge", 0.1122, 0.8536, 0.0374], ["Ge", 0.3762, 0.6252, 0.0442], ["Ge", 0.6072, 0.364, 0.0452], ["Ge", 0.8754, 0.1239, 0.0551], ["Ge", 0.6439, 0.8907, 0.0449], ["Ge", 0.8476, 0.6044, 0.0413], ["Ge", 0.0195, 0.2379, 0.0163], ["Ge", 0.231, 0.0117, 0.0016], ["Ge", 0.9921, 0.6884, 0.988], ["Ge", 0.2529, 0.5089, 0.9888], ["Ge", 0.4589, 0.3008, 0.9809], ["Ge", 0.775, 0.0278, 0.9932], ["Ge", 0.5156, 0.7554, 0.0035], ["Ge", 0.6704, 0.5075, 0.9885], ["Y", 0.1594, 0.6135, 0.8929], ["O", 0.674, 0.1227, 0.6125], ["Zr", 0.1479, 0.5762, 0.7839], ["O", 0.5338, 0.4389, 0.9581], ["Zr", 0.3532, 0.4098, 0.557], ["O", 0.4299, 0.8334, 0.9642], ["O", 0.2483, 0.4593, 0.7415], ["O", 0.454, 0.3008, 0.5908], ["O", 0.0028, 0.9545, 0.8863], ["O", 0.113, 0.1429, 0.4899], ["O", 0.0602, 0.9173, 0.7123], ["Zr", 0.7804, 0.1352, 0.6699], ["O", 0.0901, 0.4207, 0.651], ["Zr", 0.7483, 0.7856, 0.6699], ["O", 0.4353, 0.4311, 0.8722], ["O", 0.9342, 0.8551, 0.5891], ["O", 0.0511, 0.69, 0.8277], ["O", 0.351, 0.3203, 0.6799], ["Zr", 0.0713, 0.1008, 0.5619], ["O", 0.6122, 0.0819, 0.7013], ["O", 0.1152, 0.1239, 0.9924], ["Zr", 0.0469, 0.2332, 0.6569], ["O", 0.7786, 0.2355, 0.7307], ["O", 0.6335, 0.6268, 0.4897], ["Zr", 0.4227, 0.048, 0.8124], ["O", 0.9533, 0.1039, 0.6922], ["Y", 0.1205, 0.8847, 0.8336], ["O", 0.4763, 0.0076, 0.8807], ["O", 0.7424, 0.999, 0.8706], ["O", 0.4658, 0.8916, 0.7711], ["O", 0.4065, 0.1199, 0.7449], ["O", 0.6409, 0.5522, 0.875], ["O", 0.3139, 0.8983, 0.6913], ["O", 0.1807, 0.4134, 0.8741], ["O", 0.772, 0.4675, 0.9445], ["O", 0.7133, 0.318, 0.8036], ["O", 0.6627, 0.6027, 0.6666], ["O", 0.1453, 0.8367, 0.6341], ["O", 0.3664, 0.5512, 0.6116], ["Y", 0.7615, 0.0299, 0.5534], ["O", 0.1913, 0.4931, 0.5654], ["O", 0.514, 0.6251, 0.7901], ["O", 0.9185, 0.7388, 0.6652], ["O", 0.6904, 0.2279, 0.8838], ["Zr", 0.6163, 0.0827, 0.9115], ["O", 0.7112, 0.7443, 0.6048], ["O", 0.3211, 0.904, 0.8369], ["O", 0.9191, 0.7144, 0.9347], ["O", 0.9546, 0.2228, 0.7958], ["Zr", 0.3889, 0.7414, 0.8109], ["O", 0.2466, 0.7462, 0.7659], ["O", 0.7204, 0.1644, 0.9649], ["O", 0.563, 0.8202, 0.6797], ["Zr", 0.6015, 0.2264, 0.7469], ["O", 0.153, 0.1969, 0.8886], ["O", 0.8238, 0.5507, 0.8116], ["O", 0.1068, 0.587, 0.9677], ["O", 0.9224, 0.189, 0.8835], ["Zr", 0.3525, 0.8797, 0.9075], ["O", 0.8161, 0.753, 0.8591], ["O", 0.6114, 0.2962, 0.6749], ["O", 0.3112, 0.359, 0.965], ["O", 0.2331, 0.9986, 0.9414], ["Zr", 0.2804, 0.9546, 0.6187], ["Zr", 0.3132, 0.4984, 0.6779], ["Y", 0.7533, 0.4297, 0.6684], ["Y", 0.8854, 0.7422, 0.7881], ["O", 0.877, 0.5204, 0.6192], ["O", 0.8051, 0.9508, 0.6663], ["O", 0.9128, 0.4194, 0.8813], ["Zr", 0.9869, 0.9403, 0.6463], ["O", 0.1741, 0.0404, 0.7898], ["O", 0.2851, 0.2918, 0.517], ["Zr", 0.8108, 0.5799, 0.8787], ["O", 0.8121, 0.7699, 0.5177], ["O", 0.7408, 0.1862, 0.5175], ["O", 0.2746, 0.6076, 0.8299], ["O", 0.0477, 0.634, 0.6026], ["O", 0.0427, 0.6602, 0.7365], ["O", 0.6775, 0.472, 0.743], ["O", 0.8854, 0.3592, 0.4888], ["O", 0.947, 0.9411, 0.7919], ["Zr", 0.4827, 0.5713, 0.9113], ["Zr", 0.5222, 0.1933, 0.6331], ["O", 0.2009, 0.7953, 0.8947], ["O", 0.9631, 0.2538, 0.9606], ["Zr", 0.2206, 0.6737, 0.5903], ["Y", 0.5132, 0.6882, 0.6259], ["Zr", 0.0389, 0.3153, 0.8526], ["O", 0.4197, 0.051, 0.6442], ["O", 0.9598, 0.5473, 0.5288], ["Zr", 0.005, 0.5801, 0.6727], ["O", 0.219, 0.0072, 0.5607], ["O", 0.1309, 0.0744, 0.6343], ["Zr", 0.6007, 0.6233, 0.7306], ["O", 0.9021, 0.4715, 0.7132], ["O", 0.6944, 0.9421, 0.9479], ["Zr", 0.8435, 0.8855, 0.9064], ["O", 0.1401, 0.218, 0.7193], ["O", 0.1909, 0.6318, 0.6703], ["O", 0.4432, 0.7289, 0.8776], ["O", 0.7397, 0.7368, 0.7376], ["Zr", 0.0351, 0.0711, 0.7559], ["O", 0.4428, 0.6024, 0.6943], ["O", 0.3164, 0.5774, 0.9377], ["O", 0.5895, 0.9834, 0.5245], ["Zr", 0.8145, 0.2948, 0.9253], ["Zr", 0.8734, 0.7021, 0.5756], ["Zr", 0.305, 0.2739, 0.7394], ["O", 0.9082, 0.9932, 0.9605], ["Zr", 0.4742, 0.9596, 0.7085], ["Zr", 0.0258, 0.4495, 0.5822], ["O", 0.874, 0.2819, 0.6485], ["Zr", 0.18, 0.7936, 0.7059], ["O", 0.0333, 0.4371, 0.7986], ["O", 0.2194, 0.7199, 0.5275], ["O", 0.3899, 0.867, 0.4945], ["Zr", 0.0485, 0.0941, 0.9266], ["O", 0.9483, 0.0186, 0.5192], ["O", 0.598, 0.6481, 0.9668], ["Y", 0.7872, 0.1396, 0.8257], ["O", 0.3592, 0.7934, 0.6047], ["O", 0.3534, 0.2037, 0.835], ["O", 0.5949, 0.108, 0.7993], ["O", 0.4642, 0.2111, 0.9312], ["Y", 0.5681, 0.4449, 0.8165], ["O", 0.0672, 0.271, 0.5845], ["O", 0.9248, 0.0785, 0.6042], ["O", 0.4713, 0.3396, 0.7658], ["Zr", 0.8564, 0.3985, 0.7722], ["O", 0.4566, 0.4963, 0.5185], ["Zr", 0.3197, 0.2966, 0.8893]]}, "definitions": "The barrier for holes is the channel's valence edge less the insulator's, and that for electrons is the insulator's conduction edge less the channel's. By our own rule, the glass's valence edge passes over one filled level for every 20 anions, which in oxides usually puts it 0.2 to 0.7 eV under the highest, and with nitrogen can put it further. Its conduction edge passes over up to as many empty levels that are spread over fewer than ten atoms.", "run_times": ["r²SCAN and HSE06 on the channel's crystal in our DFT code (8 atoms): 44 s on 16 vCPUs (Intel Xeon).", "melt, quench and vibrations of the glass with PET-MAD, 6 runs (87 atoms): 726 to 2,023 s each on 4 vCPUs (AMD EPYC, Intel Xeon).", "r²SCAN relaxation of the glass in our DFT code, 6 runs (87 atoms): 100 to 357 s each on 16 vCPUs (AMD EPYC, Intel Xeon).", "levels of the glass in our DFT code, once with HSE06 and twice with dielectric-dependent PBE0, 6 runs (87 atoms): 132 to 382 s each on 16 vCPUs (AMD EPYC).", "melt and quench of the insulator on the channel with PET-MAD, 10 runs (220 atoms): 505 to 1,311 s each on 16 vCPUs (AMD EPYC, Intel Xeon).", "r²SCAN relaxation of the stack in our DFT code, 10 runs (220 atoms): 168 to 825 s each on 16 vCPUs (AMD EPYC, Intel Xeon)."]}